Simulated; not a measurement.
{"formula": "La3Ga5SnO14", "space_group": "P321", "property": "Raman spectrum", "method": {"name": "harmonic modes at Γ, from force constants, Born charges and Raman tensors by perturbation theory in r²SCAN, with Placzek's formula for a powder's areas at 532 nm and 300 K, off resonance", "program": "The DFT code, with our own scripts for the modes, their symmetries and their areas", "known_error": "In our tests on 40 insulators, half of 110 measured Raman lines were met within 1.4%, and nine in ten within 7%; the line of largest area was the one that is measured strongest in 8 of 10 crystals (whose spectra we took from memory), and no efficiency was set against a measured one."}, "notes": ["Strongest means of largest area. Widths aren't calculated, and a narrow line may stand taller.", "Only a few kinds of bond are examined in naming a mode's motion, so it may also stretch others.", "Polar modes are given at their transverse frequencies, with only the Raman area that is scattered within about 15 cm⁻¹ of those. Their longitudinal and oblique waves scatter at other frequencies, and are left out of the lines, the total and the shares.", "The values leave out spin–orbit coupling.", "The remaining notes are on the crystal's structure and ground state.", "The gap in r²SCAN is typically 20 to 30% too narrow, by our tests."], "caution": "Some of these results are doubtful; see the notes after them.", "structure": {"cell": {"a": 8.281, "c": 5.167}, "sites": [["La", "3e", 0.4279, 0, 0], ["Ga", "2d", "1/3", "2/3", 0.4697], ["Ga", "3f", 0.7558, 0, 0.5], ["Sn", "1a", 0, 0, 0], ["O", "2d", "1/3", "2/3", 0.8191], ["O", "6g", 0.0828, 0.2266, 0.7585], ["O", "6g", 0.147, 0.6886, 0.3049]], "relaxed_in": "r²SCAN", "starting_structure": "a measured one from the Crystallography Open Database"}, "values": {"lines_allowed_by_symmetry": 32, "strongest_line_cm-1": 567, "strongest_line_percent_of_area": 11, "strongest_line_efficiency_1e-9_per_cm_per_sr": 37, "total_efficiency_1e-9_per_cm_per_sr": 340, "lines": [{"frequency_cm-1": 88, "symmetry": "E", "area_percent_of_strongest": 7, "kinetic_energy_and_motion": "La 68%, Ga 21%"}, {"frequency_cm-1": 95, "symmetry": "E", "area_percent_of_strongest": 60, "kinetic_energy_and_motion": "La 45%, Ga 28%"}, {"frequency_cm-1": 102, "symmetry": "E", "area_percent_of_strongest": 20, "kinetic_energy_and_motion": "La 42%, Ga 27%, O 26%"}, {"frequency_cm-1": 116, "symmetry": "E", "area_percent_of_strongest": 23, "kinetic_energy_and_motion": "Ga 41%, La 38%, O 21%"}, {"frequency_cm-1": 116, "symmetry": "A1", "area_percent_of_strongest": 24, "kinetic_energy_and_motion": "La 87%"}, {"frequency_cm-1": 153, "symmetry": "E", "area_percent_of_strongest": 31, "kinetic_energy_and_motion": "O 52%, Ga 18%, Sn 17%"}, {"frequency_cm-1": 172, "symmetry": "A1", "area_percent_of_strongest": 5, "kinetic_energy_and_motion": "Ga 69%, O 31%"}, {"frequency_cm-1": 175, "symmetry": "E", "area_percent_of_strongest": 36, "kinetic_energy_and_motion": "Ga 44%, O 38%, La 17%"}, {"frequency_cm-1": 193, "symmetry": "E", "area_percent_of_strongest": 51, "kinetic_energy_and_motion": "O 40%, La 23%, Ga 20%"}, {"frequency_cm-1": 204, "symmetry": "A1", "area_percent_of_strongest": "<1", "kinetic_energy_and_motion": "Ga 59%, O 31%"}, {"frequency_cm-1": 229, "symmetry": "E", "area_percent_of_strongest": 52, "kinetic_energy_and_motion": "O 58%, Ga 39%"}, {"frequency_cm-1": 235, "symmetry": "E", "area_percent_of_strongest": 45, "kinetic_energy_and_motion": "O 58%, Ga 40%"}, {"frequency_cm-1": 243, "symmetry": "A1", "area_percent_of_strongest": 23, "kinetic_energy_and_motion": "O 95%"}, {"frequency_cm-1": 265, "symmetry": "E", "area_percent_of_strongest": 21, "kinetic_energy_and_motion": "Ga 46%, O 34%, Sn 18%"}, {"frequency_cm-1": 280, "symmetry": "E", "area_percent_of_strongest": 14, "kinetic_energy_and_motion": "O 60%, Ga 35%"}, {"frequency_cm-1": 305, "symmetry": "E", "area_percent_of_strongest": 79, "kinetic_energy_and_motion": "O 89%"}, {"frequency_cm-1": 309, "symmetry": "E", "area_percent_of_strongest": 2, "kinetic_energy_and_motion": "O 77%, Ga 18%"}, {"frequency_cm-1": 337, "symmetry": "A1", "area_percent_of_strongest": 54, "kinetic_energy_and_motion": "O 76%, Ga 22%"}, {"frequency_cm-1": 346, "symmetry": "E", "area_percent_of_strongest": 5, "kinetic_energy_and_motion": "O 90%"}, {"frequency_cm-1": 429, "symmetry": "E", "area_percent_of_strongest": 60, "kinetic_energy_and_motion": "O 94%"}, {"frequency_cm-1": 463, "symmetry": "E", "area_percent_of_strongest": 41, "kinetic_energy_and_motion": "O 80%, Ga 16%"}, {"frequency_cm-1": 489, "symmetry": "E", "area_percent_of_strongest": 13, "kinetic_energy_and_motion": "O 86%; stretches Ga–O"}, {"frequency_cm-1": 506, "symmetry": "A1", "area_percent_of_strongest": 40, "kinetic_energy_and_motion": "O 81%, Ga 19%; stretches Ga–O"}, {"frequency_cm-1": 545, "symmetry": "E", "area_percent_of_strongest": 7, "kinetic_energy_and_motion": "O 88%"}, {"frequency_cm-1": 567, "symmetry": "A1", "area_percent_of_strongest": 100, "kinetic_energy_and_motion": "O 98%"}, {"frequency_cm-1": 594, "symmetry": "E", "area_percent_of_strongest": 10, "kinetic_energy_and_motion": "O 91%; stretches Ga–O"}, {"frequency_cm-1": 642, "symmetry": "E", "area_percent_of_strongest": 2, "kinetic_energy_and_motion": "O 90%; stretches Ga–O"}, {"frequency_cm-1": 659, "symmetry": "A1", "area_percent_of_strongest": 75, "kinetic_energy_and_motion": "O 91%; stretches Ga–O"}, {"frequency_cm-1": 688, "symmetry": "A1", "area_percent_of_strongest": 8, "kinetic_energy_and_motion": "O 97%; stretches Ga–O"}, {"frequency_cm-1": 691, "symmetry": "E", "area_percent_of_strongest": 6, "kinetic_energy_and_motion": "O 89%; stretches Ga–O"}, {"frequency_cm-1": 719, "symmetry": "E", "area_percent_of_strongest": "<1", "kinetic_energy_and_motion": "O 95%; stretches Ga–O"}, {"frequency_cm-1": 756, "symmetry": "A1", "area_percent_of_strongest": 2, "kinetic_energy_and_motion": "O 95%; stretches Ga–O"}], "optical_modes_by_where_symmetry_allows_them": {"Raman": "10A1", "infrared": "12A2", "Raman and infrared": "22E"}, "mean_electronic_permittivity": 3.8}, "ground_state": {"method": "r²SCAN", "program": "dft", "energy_above_hull_meV_per_atom": 0, "magnetic_order": "none"}, "notes_on_the_results": {"notes": ["The line at 305 cm⁻¹ is 79% as strong as the strongest, so the calculation's error could make them change places.", "In the vibration at 567 cm⁻¹, with the largest move of an atom taken as 0.1 Å, the first-order changes of length include −0.02 to +0.03 Å for Ga–O (1.81 to 1.87 Å long, and changing most at 1.84), +0.07 Å for Sn–O (2.06 Å long) and −0.09 to 0.00 Å for La–O (2.44 to 2.92 Å long, and changing most at 2.44).", "For the three strongest lines, the sites with at least 15% of the kinetic energy are: O2 (94%) in the A1 line at 567 cm⁻¹; O2 (42%) and O1 (35%) in the E line at 305 cm⁻¹; O1 (76%) in the A1 line at 659 cm⁻¹. An element's sites are numbered in the structure's order.", "The lowest frequency is too near zero to tell whether the crystal would distort, since for such a vibration a real one under 28 cm⁻¹ can't be told from an imaginary one.", "An imaginary mode, A2 at 20i cm⁻¹, isn't Raman-active, and so isn't among the lines.", "Its harmonic spectrum, by frozen waves, has a mode of 20i cm⁻¹ at Γ, so the crystal may distort at 0 K, and all of this is for the undistorted structure."]}, "run_times": {"this_property": ["r²SCAN DFPT Γ-point phonons, permittivity and Born charges with their ground state (23 atoms, 36 k-points, further k-points of its own for the field's response): 80 s on 16 vCPUs (AMD EPYC).", "r²SCAN DFPT Raman tensors and χ⁽²⁾ with their ground state (23 atoms, 12 k-points, 36-point k-mesh for the density and further k-points of its own for the field's response): 5.6 min on 16 vCPUs (Intel Xeon).", "Together these used 1.9 vCPU-hours."]}}